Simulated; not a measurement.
{"formula": "Mg5Nb3N8", "space_group": "R-3m", "property": "optical response and colour of a metal", "method": {"name": "r²SCAN", "program": "dft", "known_error": "In our tests on 21 metals, its reflectance near 633 nm missed the measured one by 4 percentage points in the median, but by 19 to 28 in copper, TiN and AuAl₂, and in an earlier test by 38 in VN."}, "notes": ["The spectrum is that of independent particles, without local fields or spin–orbit coupling. The free electrons' damping isn't calculated, but taken as 0.1 eV. The transitions between bands are smeared by 0.1 eV, and their lifetimes, which would smooth peaks and dips, are left out.", "A reflectance is a flat surface's at normal incidence, and the colour is that of its mirror reflection in daylight. They and ε are means over polarisations. The film is free-standing and has that mean ε, and the sunlight is AM1.5G. The sphere is far smaller than the wavelength, and a value for a range is a mean over photon energy.", "The lowest plasmon is taken as the first energy at which ε₁ rises through zero with an ε₂ under 2, or under 5 if that zero is sharp. The strongest peak of energy loss can lie far higher."], "structure": {"cell": {"a": 6.163, "c": 15.16}, "sites": [["Mg", "3a", 0, 0, 0], ["Mg", "3b", 0, 0, 0.5], ["Mg", "9d", 0.5, 0, 0.5], ["Nb", "9e", 0.5, 0, 0], ["N", "6c", 0, 0, 0.2531], ["N", "18h", 0.1616, 0.8384, 0.5882]], "relaxed_in": "r²SCAN", "starting_structure": "a calculated one from the Alexandria database"}, "values": {"unscreened_plasma_energy_of_free_electrons_eV": 3.14, "least_unscreened_plasma_energy_over_polarisations_eV": 2.55, "polarisation_of_plasmon_and_onset": "across c", "lowest_plasmon_eV": 1.11, "interband_onset_eV": null, "width_of_clear_window_above_plasmon_eV": 0.11, "reflectance_percent": {"450 nm": 30, "550 nm": 27, "633 nm": 24, "650 nm": 23}, "permittivity_at_633_nm": {"ε1": 8.1, "ε2": 2.1}, "interband_ε2": {"0.5 eV": 3.4, "0.75 eV": 1.4, "1 eV": 0.41, "1.25 eV": 0.91, "1.5 eV": 0.78, "2 eV": 2.1, "3 eV": 5.4, "5 eV": 3.8}, "colour_CIELAB": {"L*": 59, "a*": -2, "b*": -5, "C*": 5}, "sunlight_absorbed_by_an_opaque_piece_percent": 70, "daylight_through_a_10_nm_film_percent": 63, "width_of_hyperbolic_range_eV": 0.06, "absorption_of_a_small_sphere_in_water_um2_per_um3": {"400 to 700 nm": 6.1, "700 to 1350 nm": 8.4}, "mean_interband_ε2_from_800_to_2500_nm": 1.2}, "ground_state": {"method": "r²SCAN", "program": "dft", "energy_above_hull_meV_per_atom": 43, "magnetic_order": "none"}, "notes_on_the_results": {"notes": ["The free electrons' plasma energy is 3.14 eV (3.4 across c and 2.6 along c). The plasmon is given for light polarised across c, where the crystal conducts best. With the transitions between bands, the lowest plasmon lies at 1.11 eV, where that polarisation's ε₁ rises through zero and ε₂, with the free electrons' part, is 1.4. By axis, the lowest plasmons are: 1.11 eV across c and 0.93 eV along c.", "Up to 8 eV, the mean ε₂ of the transitions between bands has a local peak of 9.9 at 3.4 eV. For light polarised across c, the ε₂ of the transitions between bands is already over 1 at 0.3 eV, the lowest energy that is looked at, so no onset is given. But it falls under 1 higher up. Counting only energies below 5 eV, it stays there longest from 0.87 eV, and that stretch ends at 1.22 eV. It stays under 1 from the plasmon up to 1.22 eV, which is a clear window of 0.11 eV.", "At 633 nm, depending on the polarisation, it reflects 26% across c and 21% along c, a contrast of 5 points.", "Between 0.5 and 5 eV, a small sphere of it in water absorbs with its most prominent peak at 0.99 eV, where its cross-section for each volume is 41 μm² per μm³ and ε is −3.2 + 1.7i for the polarisation that absorbs most. The sphere's plasmon needs ε₁ near −3.5 and a small ε₂.", "From 0.99 eV to 1.05 eV the crystal is hyperbolic: ε₁ is negative for one polarisation and positive for another, and in both larger in size than ε₂. The loss matters least at 1.01 eV, where ε is −2.6 + 1.6i across c and 1.3 + 0.78i along c. Its lower end is set by the positive ε₁, and just beyond it ε is 0.81 + 0.84i along c. Its upper end is set by the negative ε₁, and just beyond it ε is −1.2 + 1.5i across c."]}, "run_times": {"this_property": ["r²SCAN single point with independent-particle optics (16 atoms, 7×7×7 k-mesh, 138 bands, k·p interpolation between the k-points): 66 s on 4 vCPUs (AMD EPYC)."]}}